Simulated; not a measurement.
{"formula": "Cs3Cu2I5", "space_group": "Pnma", "property": "an insulator's quasiparticle gap, as photoemission measures it", "method": {"name": "G₀W₀, starting from the crystal as relaxed in r²SCAN+rVV10", "program": "dft", "settings": {"start": "HSE06"}, "as_run": ["G₀W₀ from HSE06, by the DFT code, on the structure that r²SCAN+rVV10 relaxed in the DFT code, with the screening's full dependence on frequency and without spin–orbit coupling or phonons."], "by_quantity": ["band gap, least direct gap: G₀W₀ from HSE06"], "in_general": "One step of many-body perturbation theory corrects a starting functional's band edges for screened exchange and correlation. Excitons, phonons and spin–orbit coupling, which usually lower absorption edges, are left out. Started from r²SCAN it averaged 0.1 eV above 24 simple solids' measured gaps, and started from HSE06 0.3, scattering by 0.2. Those tests extrapolated the basis, where this calculation takes the DFT code's correction for it, and their errors needn't hold where compact d or f levels form a band edge. The DFT code calculates the quasiparticle levels. Our own scripts extrapolate them in k-points, apply the DFT code's correction for the incomplete basis, interpolate the corrections onto the crystal's denser bands, and for heavy atoms may estimate spin–orbit coupling from its effect in r²SCAN."}, "notes": ["G₀W₀ from HSE06, by the DFT code, on the structure that r²SCAN+rVV10 relaxed in the DFT code, with the screening's full dependence on frequency and without spin–orbit coupling or phonons."], "caution": "Some of these results are doubtful; see the notes after them.", "structure": {"cell": {"a": 10.089, "b": 11.576, "c": 14.145}, "sites": [["Cs", "4c", 0.0887, 0.25, 0.0505], ["Cs", "8d", 0.0521, 0.5107, 0.3224], ["Cu", "4c", 0.2118, 0.25, 0.4548], ["Cu", "4c", 0.2409, 0.25, 0.6268], ["I", "4c", 0.1593, 0.25, 0.7938], ["I", "4c", 0.2957, 0.25, 0.2841], ["I", "4c", 0.4615, 0.25, 0.0116], ["I", "8d", 0.1938, 0.5589, 0.0497]], "relaxed_in": "r²SCAN+rVV10", "starting_structure": "a measured one from the Crystallography Open Database"}, "values": {"band_gap_by_G₀W₀_from_HSE06_in_eV": 4.95, "least_direct_gap_by_G₀W₀_from_HSE06_in_eV": 4.95, "excess_of_the_least_direct_gap_over_the_band_gap_by_G₀W₀_from_HSE06_in_eV": 0}, "notes_on_the_results": {"notes": ["Band gap by G₀W₀: 4.95 eV, direct, at Γ. Other k-points, in another valley or along a flat band, lie so near an edge in energy that whether the gap is direct is too close to tell. Taken at face value, the valence band is 0.04 eV lower at the zone-boundary point k = (0.5, 0, 0) than at Γ. Here k is in the reciprocal axes of the conventional cell.", "In HSE06, G₀W₀'s two edge states lie 3.86 eV apart. With bare exact exchange in place of HSE06's exchange and correlation they would lie 11.2 eV apart, so screening takes back 6.2 eV. The quasiparticles' weights Z are 0.79 at the top and 0.85 at the bottom.", "Convergence: 4 k-points, with the screening and the empty bands cut off at 100 eV, give an unconverged 4.49 eV between the final edge states. Extrapolating the mesh, from 2 and 4 points, changes that by −0.01 eV. The DFT code's own correction for the incomplete basis, taken from two further runs on that finer mesh, one without it and one with it and with the program's own choice of bands and screening cutoff, changes those states' separation by +0.47 eV. The numerical error is about ±0.25 eV, mostly from the basis. That error's share from the basis isn't measured for this crystal, but is taken as 40% of the correction, and at least 0.25 eV.", "The compact d levels of Cu converge very slowly with the basis in GW, so where they form a band edge, the gap rests on the DFT code's correction for that basis, and may be off by a few tenths of an eV. Spin–orbit coupling narrows r²SCAN's gap by 0.08 eV."], "on_the_method": {"caveats": ["The compact d levels of Cu converge very slowly with the basis in GW, so where they form a band edge, the gap rests on the DFT code's correction for that basis, and may be off by a few tenths of an eV.", "The numerical error is about ±0.25 eV, mostly from the basis. That error's share from the basis isn't measured for this crystal, but is taken as 40% of the correction, and at least 0.25 eV."], "uncertainty_of_the_calculation": {"band gap": "0.25 eV"}}}, "run_times": {"this_calculation": ["G₀W₀@HSE06 quasiparticle energies with their ground state, 2 runs (40 atoms, 4,051 bands, 100 eV screening cutoff): 7.5 min (4 k-points) and 9.0 min (2 k-points) on 60 vCPUs.", "G₀W₀@HSE06 quasiparticle energies without the basis correction, with their ground state (40 atoms, 4 k-points, 4,051 bands, 100 eV screening cutoff): 9.2 min on 60 vCPUs (Intel Xeon).", "G₀W₀@HSE06 quasiparticle energies with the basis correction, with their ground state (40 atoms, 4 k-points, 2,216 bands, 100 eV screening cutoff): 11 min on 60 vCPUs (Intel Xeon).", "r²SCAN single point (40 atoms, 8 k-points): 34 s on 4 vCPUs (AMD EPYC).", "r²SCAN single point (40 atoms, 24 k-points): 25 s on 16 vCPUs (AMD EPYC).", "r²SCAN single point with band energies, 2 runs (40 atoms, 8 k-points): 17 s (bands at 5 k-points) and 63 s (bands at 42 k-points) on 16 vCPUs (AMD EPYC).", "r²SCAN+SOC single point with band energies (40 atoms, 8 k-points, with a search for the band edges over many further k-points): 2.4 min on 16 vCPUs (AMD EPYC).", "Together these used 38 vCPU-hours."]}}